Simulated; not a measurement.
{"formula": "CaVP2O7", "space_group": "P2_1/c", "property": "effective masses", "method": {"name": "r²SCAN+U without spin–orbit coupling or phonons, as the bare bands' conductivity masses, averaged over each edge's carriers at 300 K", "program": "The DFT code and BoltzTraP2 26.3.1"}, "notes": ["A carrier's mass is the harmonic mean over directions.", "The distance to the next band is the least at one k-point, among the states within 0.1 eV of the edge.", "The moments are held in their order, which a real crystal may have lost at 300 K. Another order, even of nearly the same energy, can halve or double a heavy mass.", "Values are capped at 50 mₑ. A heavier mass is only rough, and the interpolation's noise can make it far too light.", "These masses can depend strongly on the U, and with the same U two codes differed by a quarter in one of our tests. Real carriers in such a crystal may hop as small polarons, which are left out.", "The remaining notes are on the crystal's structure and ground state.", "In our tests on oxides, the gap in r²SCAN with a U missed measured ones by 0.5 eV on average, and was about as often too wide as too narrow.", "r²SCAN+U can choose the wrong magnetic order, or give one to a crystal that really has none."], "caution": "Some of these results are doubtful; see the notes after them.", "values": {"electron_mass_mₑ": 0.53, "electron_masses_by_direction_mₑ": {"at 9° from [101]": 0.48, "along b": 0.54, "at 5° from [10−1]": 0.58}, "electron_density_of_states_mass_mₑ": 0.52, "effective_density_of_conduction_states_at_300_K_per_cm3": 9.5e+18, "conduction_bottom_at": "Γ", "distance_to_the_next_conduction_band_of_its_spin_eV": 0.39, "hole_mass_mₑ": "over 50", "hole_masses_by_direction_mₑ": {"at 10° from the normal to the ab plane": 43, "at 10° from a": "over 50", "along b": "over 50"}, "hole_density_of_states_mass_mₑ": 28, "effective_density_of_valence_states_at_300_K_per_cm3": 3.7e+21, "valence_top_at": "Γ", "distance_to_the_next_valence_band_of_its_spin_eV": 0.0}, "structure": {"cell": {"a": 7.365, "b": 8.755, "c": 9.121, "beta": 116.64}, "sites": [["Ca", "4e", 0.2371, 0.0512, 0.3852], ["V", "4e", 0.2641, 0.0689, 0.8799], ["P", "4e", 0.0333, 0.7497, 0.9695], ["P", "4e", 0.4617, 0.732, 0.2692], ["O", "4e", 0.0219, 0.1069, 0.6381], ["O", "4e", 0.0552, 0.607, 0.3859], ["O", "4e", 0.1042, 0.2326, 0.9481], ["O", "4e", 0.2515, 0.6996, 0.1104], ["O", "4e", 0.3851, 0.2416, 0.2996], ["O", "4e", 0.4525, 0.6231, 0.8568], ["O", "4e", 0.4881, 0.589, 0.3731]], "relaxed_in": "r²SCAN+U (U = 1 eV on V)", "starting_structure": "a calculated one from the Materials Project"}, "ground_state": {"method": "r²SCAN+U", "program": "dft", "energy_above_hull_meV_per_atom": 22, "magnetic_order": "antiferromagnetic"}, "notes_on_the_results": {"notes": ["Holes, whose edge lies at Γ: 42.7 mₑ at 10° from the normal to the ab plane, 92 at 10° from a and 740 along b, with a harmonic mean of 84. Their density-of-states mass, with all bands and valleys, is 27.7 mₑ. At the edge's own wavevector, the next band of its spin lies 0.05 eV lower. Among the states within 0.1 eV of the edge, that vertical distance falls to zero.", "The interpolation failed our checks on a uniform k-mesh of 96 points, so these masses are from one of 280, with any finer points near the band edges.", "The remaining notes are on the crystal's structure and ground state.", "Another structure of this formula, one from the Materials Project in space group P-1, lies 22 meV per atom below the crystal."], "on_the_method": {"known_error": "We have no test on magnets or on bands as narrow as its holes', whose masses depend strongly on the functional and the U, and whose real carriers often hop as small polarons."}}, "run_times": {"this_property": ["r²SCAN+U single point with band energies, 12 runs (44 atoms, 72 k-points, spin-polarised): from 50 s (bands at 1 k-point) to 14 min (bands at 320 k-points) on 16 vCPUs, summing to 82 min.", "BoltzTraP2, band interpolation and Boltzmann transport, 2 runs (44 atoms, 16 bands): 5 s (207 irreducible k-points) and 9 s (717 irreducible k-points) on 4 vCPUs (AMD EPYC).", "Together these used 22 vCPU-hours."]}}